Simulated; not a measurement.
{"material": "amorphous Si₀.₈Hf₀.₂O₂ on Si", "family": "amorphous insulators on silicon, germanium and other cubic channels", "design": {"channel": "Si", "host": "Si", "guest": "Hf", "share": 0.2, "nitrogen": 0}, "what": "one periodic stack of amorphous Si₀.₈Hf₀.₂O₂ and Si(001), with two interfaces", "formula": "Hf8O96Si120", "method": "A stack is periodic, with two abrupt interfaces on Si(001), and has no native oxide, interlayer, hydrogen or fixed charge. The insulator has just enough extra anions to take the electrons of the faces' cut bonds. The insulator was melted and quenched between the faces by the learned potential PET-MAD, with every mass set to 25 u, under restraints that keep the channel whole, its back bonds free of anions, the anions apart and the film unpolarised. Then r²SCAN relaxed it for up to about eight steps at one k-point, with the channel's inner planes held, and lined up the two sides by the potentials at their atoms. The insulator's edges are medians over 6 cells of the glass alone, which PET-MAD quenched and r²SCAN relaxed. They are from PBE0 with 1/ε∞ of exact exchange, in one snapshot of PET-MAD's zero-point and 300 K vibrations. The channel's edges are HSE06's at r²SCAN's lattice, with the valence edge raised as spin–orbit coupling raises r²SCAN's. The code is our DFT code, but for the channel's lattice and spin–orbit shift and the glass's ε∞, which are VASP's.", "check_against_measurements": {"summary": "This method failed its check, against internal photoemission from one group on 12 channels and photoemission from seven groups on silicon. Between channels, a change in the insulator's conduction edge over the channel's valence edge was 0.68 eV off (root mean square), where 0.5 was allowed and predicting no change gives 0.70. A change of insulator was 0.69 eV off for electrons, against 0.64, and 0.87 for holes, against 0.92. Without silica, both were about twice as far off as predicting no change. Against internal photoemission, the conduction edges of insulators other than silica lay 0.5 eV too low on silicon, on average, and 0.5 eV too high on germanium. Barriers for holes were 0.7 eV too high on average, and Al₂O₃'s and HfO₂'s on silicon 0.9 to 2.3 eV too high. Nine of the alloy channels weren't compared, SiGe among them. The channel's gap, which the barrier for electrons subtracts, is unchecked, as are the density, the permittivity and the bonds.", "properties": {}}, "caveats": ["The potential feels no long-range field, and it sets where the ions near the interface end up, and so the interface's dipole. Melting eight pairs again in r²SCAN moved their mean barriers by up to 0.7 eV, and the standard errors leave that out.", "A stack has a gap if r²SCAN gives it over 0.3 eV at its one k-point. The others are averaged in, and the mean is unsound if they are the majority.", "By our own rule, a cell is partly crystallised if its cations' strongest Bragg peak is over half a perfect crystal's. Glassy ones have 0.15 to 0.4 of it, and some lie between.", "The hybrid's gaps of these glasses can miss those of real films by about 2 eV either way. Silica's is 9.9 eV against a measured 8.9 (Afanas'ev and Stesmans, 2000)."], "against_photoemission": "This very pair wasn't compared. In the check's Si₀.₆Hf₀.₄O₂ on Si, the insulator's conduction edge over the channel's valence edge is 0.28 eV above one group's measured value, and the barrier for holes is 1.22 eV above one group's measured value. In the check's SiO₂ on Si, the insulator's conduction edge over the channel's valence edge is 0.11 eV below the median of 3 series of measurements (whose values span 0.2 eV), and the barrier for holes is 1.13 eV above the median of 5 series of measurements (whose values span 0.5 eV). This design may miss by another amount.", "this_stack": {"electron_barrier_ev": 2.252, "hole_barrier_ev": 5.585, "r2scan_gap_at_one_k_point_ev": 1.218}, "mean_of_all_stacks": {"electron_barrier_ev": 2.682, "hole_barrier_ev": 5.157, "percent_with_a_gap": 100.0}, "partly_crystallised": false, "strongest_bragg_peak_of_the_cations": 0.179, "mean_atom_of_the_channel_faces": {"bonds_to_insulator_anions": 2.0, "bonds_to_insulator_cations": 0.0, "bonds_along_the_face": 0.0, "share_with_under_four_bonds": 0.0}, "largest_force_left_ev_angstrom": 0.11, "quench_ps": 13.8, "structure_from_learned_potential": {"lattice_angstrom": [[10.88, 0.0, 0.0], [0.0, 10.88, 0.0], [0.0, 0.0, 31.481]], "sites_fractional": [["Si", 0.0484, 0.0057, 0.4441], ["Si", 0.2369, 0.2337, 0.4406], ["Si", 0.9834, 0.4864, 0.4216], ["Si", 0.3059, 0.7618, 0.4368], ["Si", 0.4769, 0.0005, 0.4334], ["Si", 0.7844, 0.2795, 0.4323], ["Si", 0.5383, 0.5032, 0.4249], ["Si", 0.7263, 0.7251, 0.4282], ["Si", 0.1345, 0.3694, 0.3902], ["Si", 0.3693, 0.132, 0.3893], ["Si", 0.1407, 0.8642, 0.3957], ["Si", 0.3904, 0.6217, 0.3876], ["Si", 0.6438, 0.3667, 0.383], ["Si", 0.8884, 0.1141, 0.398], ["Si", 0.6217, 0.882, 0.3913], ["Si", 0.8718, 0.6297, 0.3839], ["Si", 0.0022, 0.2436, 0.3485], ["Si", 0.2477, 0.9989, 0.3474], ["Si", 0.007, 0.7565, 0.3471], ["Si", 0.2536, 0.5008, 0.3468], ["Si", 0.4999, 0.2494, 0.3454], ["Si", 0.7554, 0.0027, 0.3494], ["Si", 0.5047, 0.7553, 0.345], ["Si", 0.7529, 0.5029, 0.3416], ["Si", 0.125, 0.125, 0.3024], ["Si", 0.375, 0.375, 0.3024], ["Si", 0.125, 0.625, 0.3024], ["Si", 0.375, 0.875, 0.3024], ["Si", 0.625, 0.125, 0.3024], ["Si", 0.875, 0.375, 0.3024], ["Si", 0.625, 0.625, 0.3024], ["Si", 0.875, 0.875, 0.3024], ["Si", 0.0, 0.0, 0.2592], ["Si", 0.25, 0.25, 0.2592], ["Si", 0.0, 0.5, 0.2592], ["Si", 0.25, 0.75, 0.2592], ["Si", 0.5, 0.0, 0.2592], ["Si", 0.75, 0.25, 0.2592], ["Si", 0.5, 0.5, 0.2592], ["Si", 0.75, 0.75, 0.2592], ["Si", 0.125, 0.375, 0.216], ["Si", 0.375, 0.125, 0.216], ["Si", 0.125, 0.875, 0.216], ["Si", 0.375, 0.625, 0.216], ["Si", 0.625, 0.375, 0.216], ["Si", 0.875, 0.125, 0.216], ["Si", 0.625, 0.875, 0.216], ["Si", 0.875, 0.625, 0.216], ["Si", 0.0, 0.25, 0.1728], ["Si", 0.25, 0.0, 0.1728], ["Si", 0.0, 0.75, 0.1728], ["Si", 0.25, 0.5, 0.1728], ["Si", 0.5, 0.25, 0.1728], ["Si", 0.75, 0.0, 0.1728], ["Si", 0.5, 0.75, 0.1728], ["Si", 0.75, 0.5, 0.1728], ["Si", 0.125, 0.125, 0.1296], ["Si", 0.375, 0.375, 0.1296], ["Si", 0.125, 0.625, 0.1296], ["Si", 0.375, 0.875, 0.1296], ["Si", 0.625, 0.125, 0.1296], ["Si", 0.875, 0.375, 0.1296], ["Si", 0.625, 0.625, 0.1296], ["Si", 0.875, 0.875, 0.1296], ["Si", 0.9996, 0.9976, 0.0877], ["Si", 0.2502, 0.2518, 0.0847], ["Si", 0.991, 0.5044, 0.0852], ["Si", 0.2562, 0.747, 0.0843], ["Si", 0.4933, 0.0033, 0.0864], ["Si", 0.7504, 0.2526, 0.0889], ["Si", 0.5063, 0.4953, 0.0839], ["Si", 0.7442, 0.7543, 0.0873], ["Si", 0.1215, 0.3807, 0.043], ["Si", 0.3705, 0.1212, 0.0396], ["Si", 0.1218, 0.8749, 0.0438], ["Si", 0.3889, 0.623, 0.0391], ["Si", 0.6391, 0.3695, 0.0409], ["Si", 0.8725, 0.1272, 0.0483], ["Si", 0.6161, 0.8754, 0.0451], ["Si", 0.8552, 0.6298, 0.0417], ["Si", 0.0078, 0.235, 0.0046], ["Si", 0.211, 0.0215, 0.9988], ["Si", 0.0128, 0.7275, 0.0042], ["Si", 0.2311, 0.5234, 0.001], ["Si", 0.5298, 0.2186, 0.0018], ["Si", 0.7342, 0.0149, 0.0078], ["Si", 0.4954, 0.7691, 0.9941], ["Si", 0.7359, 0.511, 0.9896], ["Si", 0.9465, 0.2634, 0.8411], ["Si", 0.5796, 0.2765, 0.6075], ["O", 0.4732, 0.8674, 0.8937], ["O", 0.6254, 0.9362, 0.618], ["O", 0.5114, 0.1488, 0.6226], ["O", 0.1171, 0.1379, 0.9974], ["Si", 0.5297, 0.2679, 0.8467], ["Si", 0.5866, 0.7961, 0.7321], ["O", 0.4712, 0.8555, 0.7572], ["Hf", 0.3027, 0.8658, 0.9137], ["Si", 0.8394, 0.2513, 0.9245], ["O", 0.1215, 0.4134, 0.7061], ["Si", 0.4863, 0.4329, 0.7682], ["Hf", 0.5405, 0.2641, 0.4957], ["O", 0.3085, 0.6838, 0.4804], ["O", 0.1285, 0.353, 0.6268], ["O", 0.2648, 0.2371, 0.7358], ["O", 0.0609, 0.7273, 0.5363], ["O", 0.7168, 0.3114, 0.9424], ["Si", 0.8228, 0.9656, 0.9203], ["O", 0.2494, 0.8436, 0.7826], ["O", 0.8735, 0.067, 0.6234], ["Si", 0.3525, 0.9385, 0.7644], ["Si", 0.693, 0.815, 0.5137], ["Si", 0.0212, 0.9557, 0.7062], ["O", 0.1, 0.123, 0.6003], ["O", 0.1228, 0.6268, 0.997], ["O", 0.6339, 0.611, 0.441], ["Si", 0.5967, 0.7957, 0.9054], ["O", 0.5099, 0.0965, 0.4715], ["Si", 0.1991, 0.3665, 0.8312], ["Si", 0.2391, 0.3826, 0.7367], ["O", 0.0619, 0.6875, 0.8029], ["O", 0.7106, 0.8904, 0.9012], ["O", 0.7105, 0.2591, 0.4765], ["O", 0.3796, 0.8913, 0.4463], ["O", 0.823, 0.9501, 0.9715], ["O", 0.0543, 0.5446, 0.9054], ["O", 0.1371, 0.1257, 0.4523], ["Si", 0.2084, 0.5519, 0.9073], ["O", 0.6188, 0.6865, 0.8716], ["Si", 0.3466, 0.8851, 0.5738], ["O", 0.044, 0.3778, 0.8333], ["O", 0.0966, 0.0824, 0.7142], ["O", 0.5102, 0.5544, 0.796], ["O", 0.2957, 0.2796, 0.4878], ["Si", 0.9601, 0.9986, 0.8473], ["Hf", 0.9688, 0.5679, 0.8362], ["O", 0.4385, 0.1678, 0.867], ["O", 0.118, 0.4063, 0.5312], ["O", 0.0384, 0.94, 0.4918], ["O", 0.2341, 0.2258, 0.8351], ["Hf", 0.5889, 0.5099, 0.6846], ["O", 0.9654, 0.7381, 0.9541], ["O", 0.8633, 0.2386, 0.7997], ["O", 0.3765, 0.8338, 0.974], ["Si", 0.7376, 0.5724, 0.5547], ["O", 0.8797, 0.9819, 0.7167], ["O", 0.278, 0.2598, 0.5723], ["O", 0.7301, 0.2606, 0.6133], ["O", 0.372, 0.9325, 0.6237], ["O", 0.0419, 0.9236, 0.8144], ["O", 0.6016, 0.413, 0.7366], ["O", 0.32, 0.0044, 0.7189], ["O", 0.5455, 0.6823, 0.7017], ["Si", 0.8176, 0.196, 0.6472], ["O", 0.2069, 0.9767, 0.9508], ["O", 0.7478, 0.7273, 0.5549], ["O", 0.6282, 0.1084, 0.9882], ["O", 0.0598, 0.8399, 0.7349], ["Si", 0.1034, 0.8204, 0.7841], ["O", 0.8749, 0.6556, 0.8808], ["O", 0.5565, 0.3762, 0.8822], ["O", 0.6551, 0.1979, 0.8349], ["Hf", 0.6624, 0.6315, 0.815], ["O", 0.3738, 0.7409, 0.5685], ["O", 0.6968, 0.0865, 0.7617], ["O", 0.5545, 0.2821, 0.5568], ["O", 0.4548, 0.9823, 0.5572], ["O", 0.9814, 0.9228, 0.5749], ["Si", 0.0341, 0.3958, 0.6634], ["O", 0.8716, 0.3224, 0.8804], ["Si", 0.7556, 0.1329, 0.8052], ["Si", 0.1991, 0.2276, 0.6142], ["Si", 0.2389, 0.1215, 0.705], ["Hf", 0.7805, 0.88, 0.5957], ["O", 0.6792, 0.7516, 0.7698], ["Si", 0.0141, 0.0143, 0.6149], ["Si", 0.8433, 0.5957, 0.6426], ["O", 0.7604, 0.5518, 0.6822], ["O", 0.9274, 0.286, 0.6648], ["Si", 0.9316, 0.6183, 0.9263], ["O", 0.4677, 0.3249, 0.8036], ["O", 0.8225, 0.0165, 0.8276], ["O", 0.2453, 0.461, 0.8674], ["O", 0.9492, 0.2687, 0.9581], ["O", 0.8895, 0.384, 0.4425], ["O", 0.7344, 0.9402, 0.537], ["O", 0.3696, 0.0504, 0.7976], ["Si", 0.2588, 0.3588, 0.5327], ["O", 0.014, 0.1378, 0.8542], ["O", 0.8073, 0.1122, 0.9127], ["Si", 0.5856, 0.3763, 0.933], ["O", 0.5931, 0.7459, 0.9548], ["O", 0.3485, 0.4734, 0.5374], ["O", 0.5421, 0.3931, 0.6372], ["O", 0.4962, 0.4234, 0.4662], ["O", 0.6002, 0.5452, 0.5415], ["O", 0.2609, 0.995, 0.8693], ["Si", 0.4974, 0.0077, 0.6074], ["Si", 0.7383, 0.026, 0.7172], ["O", 0.2128, 0.4269, 0.785], ["O", 0.6111, 0.5068, 0.9575], ["O", 0.2625, 0.1701, 0.6566], ["O", 0.78, 0.7832, 0.4728], ["O", 0.7319, 0.1402, 0.6841], ["O", 0.2443, 0.6927, 0.9008], ["O", 0.817, 0.5349, 0.8086], ["O", 0.2114, 0.916, 0.5536], ["O", 0.6527, 0.9095, 0.7064], ["O", 0.8496, 0.528, 0.5248], ["O", 0.8445, 0.7425, 0.6339], ["O", 0.9465, 0.9316, 0.8932], ["O", 0.2598, 0.4901, 0.9506], ["O", 0.0479, 0.9308, 0.6555], ["Hf", 0.439, 0.632, 0.5243], ["O", 0.0475, 0.5694, 0.4586], ["Si", 0.0781, 0.8734, 0.536], ["O", 0.7754, 0.5313, 0.6022], ["Si", 0.3221, 0.103, 0.8431], ["O", 0.4858, 0.2925, 0.9583], ["O", 0.8509, 0.5216, 0.954], ["Hf", 0.0248, 0.5574, 0.5185], ["O", 0.3753, 0.4475, 0.731], ["O", 0.9769, 0.5277, 0.6501], ["O", 0.5553, 0.7753, 0.5054]]}, "structure_after_r2scan": {"lattice_angstrom": [[10.88, 0.0, 0.0], [0.0, 10.88, 0.0], [0.0, 0.0, 31.481]], "sites_fractional": [["Si", 0.046, 0.0061, 0.4424], ["Si", 0.2335, 0.2318, 0.439], ["Si", 0.9751, 0.4853, 0.4239], ["Si", 0.3024, 0.7626, 0.4349], ["Si", 0.4737, 0.9992, 0.4323], ["Si", 0.7777, 0.2773, 0.4318], ["Si", 0.5361, 0.5044, 0.4242], ["Si", 0.7264, 0.7233, 0.4275], ["Si", 0.1309, 0.373, 0.392], ["Si", 0.3677, 0.1314, 0.3885], ["Si", 0.1383, 0.8642, 0.3951], ["Si", 0.3887, 0.6221, 0.3873], ["Si", 0.6401, 0.3656, 0.3827], ["Si", 0.886, 0.1139, 0.3985], ["Si", 0.6219, 0.882, 0.3919], ["Si", 0.8722, 0.6289, 0.3837], ["Si", 0.0016, 0.2446, 0.349], ["Si", 0.2466, 0.9979, 0.3466], ["Si", 0.0064, 0.7557, 0.3465], ["Si", 0.2521, 0.5001, 0.3468], ["Si", 0.4984, 0.2484, 0.3448], ["Si", 0.7548, 0.0021, 0.3491], ["Si", 0.505, 0.7549, 0.345], ["Si", 0.7517, 0.5019, 0.3417], ["Si", 0.125, 0.125, 0.3024], ["Si", 0.375, 0.375, 0.3024], ["Si", 0.125, 0.625, 0.3024], ["Si", 0.375, 0.875, 0.3024], ["Si", 0.625, 0.125, 0.3024], ["Si", 0.875, 0.375, 0.3024], ["Si", 0.625, 0.625, 0.3024], ["Si", 0.875, 0.875, 0.3024], ["Si", 0.0, 0.0, 0.2592], ["Si", 0.25, 0.25, 0.2592], ["Si", 0.0, 0.5, 0.2592], ["Si", 0.25, 0.75, 0.2592], ["Si", 0.5, 0.0, 0.2592], ["Si", 0.75, 0.25, 0.2592], ["Si", 0.5, 0.5, 0.2592], ["Si", 0.75, 0.75, 0.2592], ["Si", 0.125, 0.375, 0.216], ["Si", 0.375, 0.125, 0.216], ["Si", 0.125, 0.875, 0.216], ["Si", 0.375, 0.625, 0.216], ["Si", 0.625, 0.375, 0.216], ["Si", 0.875, 0.125, 0.216], ["Si", 0.625, 0.875, 0.216], ["Si", 0.875, 0.625, 0.216], ["Si", 0.0, 0.25, 0.1728], ["Si", 0.25, 0.0, 0.1728], ["Si", 0.0, 0.75, 0.1728], ["Si", 0.25, 0.5, 0.1728], ["Si", 0.5, 0.25, 0.1728], ["Si", 0.75, 0.0, 0.1728], ["Si", 0.5, 0.75, 0.1728], ["Si", 0.75, 0.5, 0.1728], ["Si", 0.125, 0.125, 0.1296], ["Si", 0.375, 0.375, 0.1296], ["Si", 0.125, 0.625, 0.1296], ["Si", 0.375, 0.875, 0.1296], ["Si", 0.625, 0.125, 0.1296], ["Si", 0.875, 0.375, 0.1296], ["Si", 0.625, 0.625, 0.1296], ["Si", 0.875, 0.875, 0.1296], ["Si", 0.0006, 0.9969, 0.0872], ["Si", 0.2477, 0.2539, 0.0852], ["Si", 0.9901, 0.5043, 0.0849], ["Si", 0.2556, 0.7475, 0.0836], ["Si", 0.4929, 0.0035, 0.0863], ["Si", 0.7501, 0.2528, 0.0887], ["Si", 0.5056, 0.4954, 0.0841], ["Si", 0.7414, 0.7558, 0.0867], ["Si", 0.1185, 0.3796, 0.042], ["Si", 0.3688, 0.1253, 0.0408], ["Si", 0.1237, 0.8768, 0.0417], ["Si", 0.3869, 0.6193, 0.0383], ["Si", 0.6371, 0.3696, 0.0407], ["Si", 0.8702, 0.125, 0.0481], ["Si", 0.6105, 0.8738, 0.0433], ["Si", 0.8534, 0.6303, 0.0414], ["Si", 0.0037, 0.2335, 0.0044], ["Si", 0.214, 0.0291, 0.9987], ["Si", 0.0112, 0.7277, 0.0038], ["Si", 0.2273, 0.5227, 0.9996], ["Si", 0.5271, 0.2201, 0.002], ["Si", 0.7296, 0.0155, 0.0076], ["Si", 0.4893, 0.7625, 0.992], ["Si", 0.7313, 0.5106, 0.989], ["Si", 0.9347, 0.2674, 0.8404], ["Si", 0.5696, 0.2783, 0.6051], ["O", 0.4667, 0.8725, 0.8919], ["O", 0.6193, 0.9389, 0.616], ["O", 0.5036, 0.1495, 0.6205], ["O", 0.1099, 0.1357, 0.9936], ["Si", 0.5191, 0.2742, 0.8445], ["Si", 0.577, 0.8018, 0.7275], ["O", 0.4562, 0.8534, 0.7516], ["Hf", 0.2979, 0.8673, 0.9118], ["Si", 0.8328, 0.2541, 0.9246], ["O", 0.1088, 0.4193, 0.7031], ["Si", 0.4788, 0.4401, 0.763], ["Hf", 0.5288, 0.2653, 0.4934], ["O", 0.3018, 0.6847, 0.479], ["O", 0.1224, 0.3572, 0.624], ["O", 0.2509, 0.2426, 0.7333], ["O", 0.0526, 0.7263, 0.5375], ["O", 0.7084, 0.3119, 0.9414], ["Si", 0.8165, 0.9688, 0.9195], ["O", 0.2369, 0.846, 0.7797], ["O", 0.8648, 0.0709, 0.621], ["Si", 0.3408, 0.9394, 0.7614], ["Si", 0.688, 0.8089, 0.5129], ["Si", 0.0091, 0.9604, 0.704], ["O", 0.0891, 0.1289, 0.5973], ["O", 0.1196, 0.6264, 0.9951], ["O", 0.6351, 0.6089, 0.4401], ["Si", 0.5909, 0.8005, 0.9035], ["O", 0.5043, 0.0953, 0.4707], ["Si", 0.1862, 0.3688, 0.8288], ["Si", 0.2257, 0.3882, 0.7345], ["O", 0.0495, 0.6918, 0.8009], ["O", 0.7036, 0.8963, 0.8995], ["O", 0.6993, 0.2584, 0.4754], ["O", 0.3766, 0.8909, 0.4462], ["O", 0.8169, 0.9513, 0.9704], ["O", 0.0469, 0.5448, 0.9045], ["O", 0.1361, 0.124, 0.4531], ["Si", 0.2012, 0.553, 0.9055], ["O", 0.6119, 0.6954, 0.8678], ["Si", 0.3406, 0.8827, 0.5721], ["O", 0.0315, 0.3814, 0.8321], ["O", 0.083, 0.0874, 0.7131], ["O", 0.503, 0.5627, 0.7905], ["O", 0.2944, 0.2799, 0.4865], ["Si", 0.9497, 0.0023, 0.8454], ["Hf", 0.9588, 0.573, 0.8354], ["O", 0.424, 0.1754, 0.8633], ["O", 0.1105, 0.4007, 0.5298], ["O", 0.0337, 0.9372, 0.4901], ["O", 0.2217, 0.2274, 0.8301], ["Hf", 0.6033, 0.5208, 0.6775], ["O", 0.9618, 0.7401, 0.9537], ["O", 0.8501, 0.2447, 0.799], ["O", 0.366, 0.8112, 0.9698], ["Si", 0.7208, 0.5741, 0.5624], ["O", 0.8668, 0.9852, 0.7133], ["O", 0.2732, 0.2588, 0.5708], ["O", 0.7215, 0.2636, 0.6096], ["O", 0.3666, 0.9312, 0.622], ["O", 0.0304, 0.9287, 0.8116], ["O", 0.5909, 0.4236, 0.7297], ["O", 0.3062, 0.0083, 0.7167], ["O", 0.5461, 0.688, 0.6953], ["Si", 0.8085, 0.2006, 0.6439], ["O", 0.2363, 0.9961, 0.95], ["O", 0.7378, 0.7269, 0.5566], ["O", 0.6248, 0.1101, 0.9875], ["O", 0.0464, 0.8437, 0.7326], ["Si", 0.0909, 0.824, 0.7818], ["O", 0.87, 0.6611, 0.8804], ["O", 0.5467, 0.3778, 0.8816], ["O", 0.6425, 0.1984, 0.8338], ["Hf", 0.6517, 0.6411, 0.8109], ["O", 0.3683, 0.7387, 0.5671], ["O", 0.6879, 0.0936, 0.7594], ["O", 0.5428, 0.2831, 0.5546], ["O", 0.4481, 0.9803, 0.5554], ["O", 0.9742, 0.9268, 0.5727], ["Si", 0.0257, 0.4005, 0.6597], ["O", 0.8637, 0.3258, 0.8804], ["Si", 0.7441, 0.1373, 0.8038], ["Si", 0.1907, 0.2299, 0.6119], ["Si", 0.2255, 0.1257, 0.7033], ["Hf", 0.7752, 0.8861, 0.5937], ["O", 0.6695, 0.7612, 0.7657], ["Si", 0.0061, 0.0188, 0.6124], ["Si", 0.8403, 0.6104, 0.6468], ["O", 0.7752, 0.5688, 0.6903], ["O", 0.9183, 0.2917, 0.6608], ["Si", 0.9264, 0.6208, 0.9258], ["O", 0.4672, 0.3338, 0.7999], ["O", 0.8124, 0.0203, 0.8252], ["O", 0.2351, 0.4612, 0.8651], ["O", 0.9412, 0.2725, 0.9586], ["O", 0.8803, 0.3828, 0.4438], ["O", 0.7284, 0.9365, 0.5352], ["O", 0.3616, 0.0498, 0.7951], ["Si", 0.2524, 0.3571, 0.5311], ["O", 0.0036, 0.1414, 0.852], ["O", 0.8037, 0.1152, 0.9117], ["Si", 0.5776, 0.3773, 0.9325], ["O", 0.5895, 0.7479, 0.9524], ["O", 0.3376, 0.4742, 0.5372], ["O", 0.5355, 0.3935, 0.6354], ["O", 0.4903, 0.4335, 0.4673], ["O", 0.5889, 0.5442, 0.5451], ["O", 0.2499, 0.9961, 0.8661], ["Si", 0.4901, 0.0082, 0.6053], ["Si", 0.7269, 0.0338, 0.7146], ["O", 0.1946, 0.4306, 0.7826], ["O", 0.6055, 0.5081, 0.9567], ["O", 0.2498, 0.1704, 0.6546], ["O", 0.7789, 0.7742, 0.4736], ["O", 0.7235, 0.1482, 0.6815], ["O", 0.2353, 0.6938, 0.8975], ["O", 0.8066, 0.5446, 0.8077], ["O", 0.2046, 0.9144, 0.5528], ["O", 0.6384, 0.9202, 0.7032], ["O", 0.8445, 0.5184, 0.5416], ["O", 0.8466, 0.7533, 0.6336], ["O", 0.9385, 0.9344, 0.8911], ["O", 0.2557, 0.4921, 0.9486], ["O", 0.0401, 0.9379, 0.6535], ["Hf", 0.4305, 0.6291, 0.522], ["O", 0.022, 0.5678, 0.4641], ["Si", 0.0717, 0.8721, 0.5345], ["O", 0.731, 0.5532, 0.6144], ["Si", 0.3103, 0.1051, 0.8401], ["O", 0.4796, 0.2926, 0.9583], ["O", 0.8434, 0.5235, 0.9524], ["Hf", 0.0139, 0.5532, 0.5239], ["O", 0.3605, 0.4524, 0.7296], ["O", 0.9681, 0.5307, 0.6435], ["O", 0.5507, 0.7693, 0.5041]]}, "definitions": "The barrier for holes is the channel's valence edge less the insulator's, and that for electrons is the insulator's conduction edge less the channel's. By our own rule, the glass's valence edge passes over one filled level for every 20 anions, which in oxides usually puts it 0.2 to 0.7 eV under the highest, and with nitrogen can put it further. Its conduction edge passes over up to as many empty levels that are spread over fewer than ten atoms.", "run_times": ["r²SCAN and HSE06 on the channel's crystal in our DFT code (8 atoms): 26 s on 16 vCPUs (Intel Xeon).", "melt, quench and vibrations of the glass with PET-MAD, 6 runs (105 atoms): 878 to 936 s each on 4 vCPUs (Intel Xeon).", "r²SCAN relaxation of the glass in our DFT code, 6 runs (105 atoms): 92 to 231 s each on 16 vCPUs (AMD EPYC, Intel Xeon).", "levels of the glass in our DFT code, once with HSE06 and twice with dielectric-dependent PBE0, 6 runs (105 atoms): 227 to 608 s each on 16 vCPUs (AMD EPYC, Intel Xeon).", "melt and quench of the insulator on the channel with PET-MAD, 10 runs (224 atoms): 897 to 1,647 s each on 16 vCPUs (AMD EPYC).", "r²SCAN relaxation of the stack in our DFT code, 10 runs (224 atoms): 97 to 243 s each on 16 vCPUs (AMD EPYC, Intel Xeon)."]}